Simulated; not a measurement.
{"formula": "Ba8Sn2Ge", "space_group": "C2/m", "property": "orbital make-up of the electronic states", "method": {"name": "r²SCAN, with Löwdin's projections of the states", "program": "our DFT code", "known_error": "In our tests on 61 crystals, our DFT code and VASP agreed within 0.05 eV on a centre and 1 point on a share nine times in ten, but another choice of orbitals often changes a share by 10 to 60% of itself, and typically moves a centre by 0.1 eV, or by 0.3 for an early metal's d and 0.7 for a metal's p."}, "notes": ["Our DFT code projects the states on free atoms' orbitals, made orthogonal by Löwdin's method, and our own script averages over energy, so counts and shares are approximate.", "A shell's centre is the mean energy of the middle 80% of its filled states, over all its element's atoms, and its marks are the means around their 10% and 90% points. Its count includes its share of the bonds, so a formally empty shell has one too.", "Energies are from the Fermi level, and states are counted down to −17 eV. A shell may have gaps between its marks, so its centre is a mean and needn't be a level. Weight in a distant band can pull a mark far out, and the centre too.", "Densities of states are of both spins, and are converged to about 5%, except beside narrow peaks and in dips. Those at the Fermi level are averaged over about 0.1 eV, so beside a steep edge they take in its tail.", "The rest of the states lies in shells that aren't named, such as most elements' outer s, or in no orbital, as between the atoms. Most metals' empty p shells aren't projected on, so their neighbours' counts and shares take in part of that weight.", "The empty d shell of Ba is projected on for the shares, and not for the counts.", "The d shell of Ba is wide enough to take in part of the neighbours' states, so its weight at the Fermi level can be too high.", "These states are calculated without spin–orbit coupling, which would split Ba 5p and Sn 5p."], "caution": "The crystal's structure or ground state is in some doubt; see the notes after the results.", "structure": {"cell": {"a": 22.668, "b": 5.753, "c": 7.992, "beta": 106.1}, "sites": [["Ba", "4i", 0.0897, 0, 0.4334], ["Ba", "4i", 0.1578, 0, 0.9735], ["Ba", "4i", 0.28, 0, 0.6809], ["Ba", "4i", 0.4701, 0, 0.1885], ["Sn", "4i", 0.3204, 0, 0.2787], ["Ge", "2a", 0, 0, 0]], "relaxed_in": "r²SCAN", "starting_structure": "a calculated one from the Alexandria database"}, "values": {"filled_shells": {"Ba 5p": {"electrons_per_atom": 6.0, "centre_eV": -14.58, "lower_mark_eV": -14.9, "upper_mark_eV": -14.2}, "Sn 5s": {"electrons_per_atom": 1.7, "centre_eV": -6.69, "lower_mark_eV": -6.8, "upper_mark_eV": -6.2}, "Sn 5p": {"electrons_per_atom": 4.3, "centre_eV": -1.34, "lower_mark_eV": -2.1, "upper_mark_eV": -0.8}, "Ge 4s": {"electrons_per_atom": 1.8, "centre_eV": -7.5, "lower_mark_eV": -7.6, "upper_mark_eV": -7.0}, "Ge 4p": {"electrons_per_atom": 4.2, "centre_eV": -1.29, "lower_mark_eV": -2.3, "upper_mark_eV": -0.7}}, "states_at_the_fermi_level_per_eV_per_atom": 0.41, "mean_states_per_eV_per_atom_in_ranges_from_the_fermi_level": {"−1.5 to 0 eV": 0.88, "−0.3 to 0 eV": 0.4, "0 to 0.3 eV": 0.74, "0 to 1.5 eV": 1.2}, "shares_at_the_fermi_level_percent": {"Ba 5d": 72, "Sn 5p": 7, "Ge 4p": 5, "Sn 5s": 1, "the rest": 15}, "states_at_the_fermi_level_per_eV_per_atom_of_its_element": {"Ba 5d": 0.4, "Sn 5s": 0.019, "Sn 5p": 0.15, "Ge 4s": 0.009, "Ge 4p": 0.24}}, "ground_state": {"method": "r²SCAN", "program": "our DFT code", "energy_above_hull_meV_per_atom": 66, "magnetic_order": "ferromagnetic", "kind_of_order_is_decided_in_this_method": false}, "notes_on_the_results": {"notes": ["Within 1.5 eV of the Fermi level the density of states, per eV and atom and averaged over about 0.1 eV, is highest (1.58) at +1.20 eV. Within 1.5 eV of the Fermi level it is lowest (0.35) at −0.10 eV.", "The remaining notes are on the crystal's structure and ground state.", "The magnetic order is undecided, since the lowest states are too close to rank with confidence. DFT often gives a metal weak moments that the real one lacks, so this one's may not be real."]}, "run_times": {"this_property": ["Our DFT code, r²SCAN single point with density of states, 2 runs (11 atoms, 245 k-points, 1,296-point k-mesh for the density of states, spin-polarised): 33 min each on 16 vCPUs (AMD EPYC).", "Our DFT code, r²SCAN single point with density of states, 2 runs (11 atoms, 700 k-points, 1,296-point k-mesh for the density of states, spin-polarised): 6.3 to 8.1 min each on 32 vCPUs (AMD EPYC).", "Our DFT code, r²SCAN single point with density of states, with its SCF unconverged, 2 runs (11 atoms, 700 k-points, 1,296-point k-mesh for the density of states, spin-polarised): 16 to 19 min each on 16 vCPUs (AMD EPYC).", "Together these used 35 vCPU-hours.", "Of these, the runs added for the analysis of the shells (methods run: r²SCAN) used 17 vCPU-hours.", "Of these, the runs added for the analysis of the Fermi level (methods run: r²SCAN) used 17 vCPU-hours.", "A calculation may also rest on runs that weren't added for it."]}}